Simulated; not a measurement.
{"formula": "C4H10N10O8P2Zn3", "space_group": "C2/c", "property": "spin–orbit splittings at the band edges", "method": {"name": "r²SCAN with spin–orbit coupling", "program": "dft", "known_error": "In our tests on 11 semiconductors with no atom heavier than tellurium, r²SCAN's split-off energies were typically 5% under the measured ones (in Carrier and Wei, arXiv:cond-mat/0403409), while its gaps are usually too narrow, and its spin splittings have had only one test against measurement (Sakano et al., arXiv:1205.3005)."}, "notes": ["The bands, and so the gap, were made self-consistent with spin–orbit coupling, with no atom moved.", "The crystal has an inversion, which with time reversal keeps every level twofold, so no band's spins are split.", "The remaining notes are on the crystal's structure and ground state.", "The gap in r²SCAN+rVV10 is typically 20 to 30% too narrow, by our tests."], "structure": {"cell": {"a": 18.844, "b": 5.127, "c": 16.147, "beta": 114.19}, "sites": [["Zn", "4e", 0, 0.225, 0.25], ["Zn", "8f", 0.1819, 0.4331, 0.0342], ["C", "8f", 0.0746, 0.3584, 0.1273], ["C", "8f", 0.1473, 0.3108, 0.6852], ["P", "8f", 0.1462, 0.0724, 0.4166], ["O", "8f", 0.0669, 0.0207, 0.8423], ["O", "8f", 0.1426, 0.3687, 0.4248], ["O", "8f", 0.1597, 0.0606, 0.0081], ["O", "8f", 0.2099, 0.0107, 0.8854], ["N", "8f", 0.0403, 0.1584, 0.0716], ["N", "8f", 0.0583, 0.4298, 0.1963], ["N", "8f", 0.1053, 0.3568, 0.7328], ["N", "8f", 0.1294, 0.4877, 0.6177], ["N", "8f", 0.202, 0.8742, 0.2037], ["H", "8f", 0.008, 0.0386, 0.0924], ["H", "8f", 0.0734, 0.0735, 0.0425], ["H", "8f", 0.0978, 0.2455, 0.7819], ["H", "8f", 0.2076, -0.001, 0.7542], ["H", "8f", 0.2131, 0.0627, 0.6506]], "relaxed_in": "r²SCAN+rVV10", "starting_structure": "a measured one from the Crystallography Open Database"}, "values": {"r²SCAN_gap_without_the_coupling_eV": 4.49, "r²SCAN_gap_with_the_coupling_eV": 4.49, "valence_top_at": "Γ", "conduction_bottom_at": "Γ", "valence_spin_splitting_meV": 0, "valence_spin_splitting_coefficient_α_eV_Å": 0, "conduction_spin_splitting_meV": 0, "conduction_spin_splitting_coefficient_α_eV_Å": 0}, "ground_state": {"method": "r²SCAN+rVV10", "program": "dft", "energy_above_hull_meV_per_atom": 44, "magnetic_order": "none"}, "notes_on_the_results": {"notes": ["Without the coupling, neither edge is a threefold level that lies clear of the other bands, so no split-off energy is given."]}, "run_times": {"this_property": ["r²SCAN single point, 2 runs (74 atoms): 12 s (25 k-points) and 21 s (54 k-points) on 16 vCPUs (AMD EPYC).", "r²SCAN single point with band energies, 2 runs (74 atoms, 25 k-points): 14 s (bands at 5 k-points) and 31 s (bands at 52 k-points) on 16 vCPUs (AMD EPYC).", "r²SCAN+SOC single point with band energies (74 atoms, 25 k-points, with a search for the band edges over many further k-points): 47 s on 16 vCPUs (AMD EPYC).", "Together these used 33 vCPU-minutes."]}}